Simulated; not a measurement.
{"formula": "V7W", "space_group": "R-3m", "property": "electric field gradients and quadrupole couplings", "method": {"name": "r²SCAN", "program": "dft", "known_error": "In our tests on 74 crystals, none a known magnet or with a U, 83 quadrupole couplings lay typically 10% from the measured ones, but small ones can be far off, and in four salts with nearly degenerate d orbitals Fe's Mössbauer splittings were mostly 1.6 to 3 times too large."}, "notes": ["The gradients are for atoms at rest. Vzz is the tensor's principal value of largest size. A coupling is the size of eQVzz/h, for the isotope's tabulated quadrupole moment Q (Stone, IAEA, INDC(NDS)-0833, 2021). A site's number counts its element's sites in the structure's order.", "Spin–orbit coupling is left out, which can move the gradients at and beside W. In our tests it moved some heavy elements' by next to nothing, and Bi's in Bi₂Se₃ by over half.", "We haven't compared a gradient at W with measurement, so the known error doesn't cover it.", "The gradients are those of the magnetic state, whose order, uneven filling of the orbitals or slight distortion can give a site a gradient or an asymmetry that the structure's symmetry forbids. Where it makes a site's atoms differ, the largest is given. An NQR line leaves out the hyperfine field of that order, which would split it."], "caution": "Some of these results are doubtful; see the notes after them.", "structure": {"cell": {"a": 8.506, "c": 10.488}, "sites": [["V", "6c", 0, 0, 0.1232], ["V", "18h", 0.166, 0.834, 0.2074], ["V", "18h", 0.1654, 0.8346, 0.9572], ["W", "6c", 0, 0, 0.3732]], "relaxed_in": "r²SCAN", "starting_structure": "a calculated one from the Alexandria database"}, "values": {"sites": {"V1": {"Vzz_1e21_V_per_m2": -1.24, "asymmetry": 0.0, "Vzz_axis": "along c (along its bonds to V and W)", "isotope": "51V", "quadrupole_coupling_size_MHz": 1.56, "highest_NQR_line_MHz": 0.335}, "V2": {"Vzz_1e21_V_per_m2": -1.14, "asymmetry": 0.78, "Vzz_axis": "along its bonds to V and W", "isotope": "51V", "quadrupole_coupling_size_MHz": 1.43, "highest_NQR_line_MHz": 0.287}, "V3": {"Vzz_1e21_V_per_m2": -0.92, "asymmetry": 0.3, "Vzz_axis": "at right angles to c", "isotope": "51V", "quadrupole_coupling_size_MHz": 1.15, "highest_NQR_line_MHz": 0.245}, "W": {"Vzz_1e21_V_per_m2": -5.03, "asymmetry": 0.0}}}, "ground_state": {"method": "r²SCAN", "program": "dft", "energy_above_hull_meV_per_atom": 9, "magnetic_order": "antiferromagnetic", "kind_of_order_is_decided_in_this_method": false}, "notes_on_the_results": {"notes": ["At V1, a coarser mesh of k-points changes the gradient by 12%.", "At V2, a coarser mesh of k-points changes the gradient by 6%.", "By Löwdin's projections, V1's d orbitals hold 4.03 electrons, and dxy + dx²−y² − (dxz + dyz)/2 − dz² is −0.02, with z along the axis of Vzz; V2's d orbitals hold 3.99 electrons, and dxy + dx²−y² − (dxz + dyz)/2 − dz² is −0.02, with z along the axis of Vzz; V3's d orbitals hold 4.02 electrons, and dxy + dx²−y² − (dxz + dyz)/2 − dz² is −0.02, with z along the axis of Vzz. These counts move charge from anions to cations, so they compare only between sites with like neighbours, and to about 0.03 electron. A positive imbalance makes Vzz more positive, but uneven p orbitals, which aren't counted, often outweigh it.", "At W, a coarser mesh of k-points may change the gradient by up to a quarter, or by 0.04 × 10²¹ V/m² where it is small.", "The remaining notes are on the crystal's structure and ground state.", "The magnetic order is undecided, since the lowest states are too close to rank with confidence. DFT often gives a metal weak moments that the real one lacks, so this one's may not be real."]}, "run_times": {"this_property": ["r²SCAN single point with electric field gradients, 2 runs (32 atoms, spin-polarised): 60 s (5×5×5 k-mesh) and 96 s (6×6×6 k-mesh) on 16 vCPUs (AMD EPYC).", "r²SCAN single point (32 atoms, 6×6×6 k-mesh, spin-polarised): 1.9 min on 16 vCPUs (AMD EPYC).", "Together these used 71 vCPU-minutes."]}}